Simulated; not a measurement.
{"property": "formation energy and charge levels of a defect in a 2D semiconductor or insulator", "host": "monolayer PdSe₂ (pentagonal)", "formula": "PdSe2", "defect": "an adatom of P", "symbol": "P_ad", "series": ["Adatoms on monolayer PdSe₂, with what is put in changing", "Monolayers with P as an adatom, with the host changing"], "method": "Plane-wave PAW DFT in our DFT code, on a free-standing monolayer that repeats only in its plane, with no symmetry and no vibrations. r²SCAN+rVV10 made 126 rough relaxations in a cell of 48 sites at one k-point, from different sites, remade bonds, random moves and net spins, and from the lowest neutral shapes among 120 relaxations in a learned potential. The search had no starts from the learned potential PET-MAD. In 3,051 other cases its starts gave a neutral form over 0.1 eV (4% of a typical gap) below the other first starts' in 1.0%, and such a form of another defect in 2.4%. That test covered only neutral states. r²SCAN+rVV10 relaxed the lowest few at each charge in the main cell of 72 sites at Γ, and HSE06, which has no dispersion here, relaxed the lowest few of those, and each charge's shape at the next. r²SCAN+rVV10 also tried HSE06's lowest. rev-vdW-DF2 relaxed only r²SCAN+rVV10's lowest, or failing that HSE06's. Each of these three functionals has its own lattice, which is held. Forces were brought under 0.025 eV/Å. The charges from −2 to +2 were tried. The screened hybrid is a single point on HSE06's structure. It is r²SCAN with a share of exact exchange that follows the sheet's calculated screening, from 7% at short range to 100% at long range. Spin–orbit coupling is only in the values that name it, which are single points with any moment along the normal. Each listed charge's lowest state in the main cell was tested by our DFT code's search for lower electronic states. A charged cell is corrected to a lone defect by our own form of the dielectric-slab correction (after Komsa and others, Phys. Rev. X 4, 031044), with r²SCAN+rVV10's static polarisabilities and the far atoms' potentials. VASP 6.6.1 repeated r²SCAN+rVV10's structures as single points.", "lab_check_and_known_error": "This kind missed its lab check for levels, sites and ionisation energies, and passed it for the type of doping. The levels were measured by tunnelling in Mo and W dichalcogenides on substrates, while these sheets are free, and are themselves uncertain by 0.1 to 0.35 eV. With spin–orbit shifts added, HSE06's one-electron levels missed 21 measured depths by 0.30 eV on average (14% of the gap, against a mark of 10%), mostly by being shallower, and ordered 87% of clearly different pairs rightly. Its charge transition levels missed 12 by 0.29 eV (15%), the screened hybrid's by 0.27 (14%), and both ordered only 55% rightly. HSE06 had the measured type of doping in 24 of 26 cases, and the site, shape or spin in 10 of 14, some of them measured on thicker crystals, and two hosts' ionisation energies missed by 3% on average. Before doubtful measurements were set aside those were 25 of 29, 10 of 15 and, for three hosts, 6%. No formation energy was checked against a measurement. In r²SCAN+rVV10, and mostly in Mo and W dichalcogenides, a cell about twice as large moved formation energies and levels by 0.02 eV on average (under 1% of the mean energy or gap), though a shallow carrier's can move by 0.2. In that functional VASP repeated 49 formation energies to 0.02 eV on average (0.7% of their mean size), and 99 levels to under 0.01 eV (0.3% of the gap). In 59 cases from across this kind, a search with three times the starts found an HSE06 state that was over 0.1 eV lower (4% of a typical gap) at 10 of 195 charges, by up to 0.85 eV, though at none in a Mo or W dichalcogenide.", "definitions": "A defect counts as named while its guests stay near their sites and no other atom leaves its own by most of a bond. Other defects of the same atoms, such as swaps, weren't searched in full. Charge transition levels are thermodynamic, between the lowest shapes and spins found at each charge, and include the weakly screened energy of charging a sheet in vacuum. Of the band gaps, only the screened hybrid's and G₀W₀'s have that energy too, so a level just beyond another method's edge (a negative depth) can be inside a free sheet's gap. The screened hybrid's depths can be a few tenths of an eV too large, as its gap is mostly wider than G₀W₀'s and lacks spin–orbit coupling. A substrate or a dielectric would narrow the gap, and make donors and acceptors shallower. A carrier spreads over the cell if its mean weight on the outer half of the atoms is over 60% of that on all. A charge that is only such a carrier isn't counted, and a method that doesn't hold a charge has no value for its levels. A defect that is positive at mid-gap acts as a donor, and one that is negative as an acceptor, while a neutral one may still be a deep trap. There two charges are given where a level lies within 0.1 eV, and a neutral defect's spread carrier counts as given up. The screening length is 2π times the in-plane polarisability. One-electron levels are Kohn–Sham eigenvalues above that method's valence band, aligned by the far atoms with no charge correction. They're among the ten bands on either side of the last filled one, less those that spread over the cell. Without spin or spin–orbit coupling each holds two electrons. HSE06's solid reservoirs have r²SCAN+rVV10's cells, which are scaled to its own minimum unless they hold layers, chains or molecules. In a limit that is rich in one of the host's elements, the monolayer sets the other's, and no further compound is considered. A method in which the monolayer is unstable against its elements has no such limits. Heights count from the bent sheet, and nearest atoms are in Å from the defect's middle, with z along the normal. Moments are Hirshfeld's. A small v is a vacancy.", "notes": ["HSE06 suits metals poorly, so its formation energies that rest on metallic Pd are less sure, though the levels don't rest on that. In HSE06, r²SCAN+rVV10 and rev-vdW-DF2 that metal has a cohesion of about 3.0, 4.4 and 4.0 eV an atom.", "In r²SCAN+rVV10 the level to the charge +2 lies well inside the valence band, and isn't listed.", "In HSE06 the level to the charge -1 lies well inside the conduction band, and isn't listed.", "In r²SCAN+rVV10 the level to the charge -2 lies well inside the conduction band, and isn't listed."], "host_values": {"lattice_constants_Å": {"HSE06": [5.681, 5.846], "r²SCAN+rVV10": [5.642, 5.846], "rev-vdW-DF2": [5.678, 5.882]}, "bonds_in_HSE06_Å": {"Se–Se": [2.37], "Pd–Se": [2.43, 2.44]}, "band_gap_eV": {"HSE06": 2.21, "screened hybrid": 2.8, "r²SCAN+rVV10": 1.61, "rev-vdW-DF2": 1.39, "r²SCAN+rVV10 with spin–orbit coupling": 1.6, "G₀W₀ from r²SCAN, on HSE06's structure": 2.54}, "valence_band_from_the_vacuum_eV": {"HSE06": -5.97, "screened hybrid": -6.3, "r²SCAN+rVV10": -5.61, "rev-vdW-DF2": -5.6, "r²SCAN+rVV10 with spin–orbit coupling": -5.61}, "static_screening_length_in_r²SCAN+rVV10_Å": 28.5, "formation_energy_eV_per_formula_unit": {"HSE06": -1.3, "r²SCAN+rVV10": -0.51, "rev-vdW-DF2": -0.38}}, "states": [{"charge": 1, "method": "HSE06", "net_spin_μB": 0, "structure": "One Se lies 1.52 Å outwards and 0.78 Å sideways from a site of Se, with 1 P at 2.13 Å and 1 Pd at 2.52 Å. From it, that site's other neighbours are 1 Se at 3.69 Å and 1 Pd at 3.86 Å. One P lies 0.35 Å inwards and 0.15 Å sideways from a site of Se, with 2 Se at 2.13 and 2.22 Å and 2 Pd at 2.25 and 2.44 Å. The sheet bends by 0.2 Å across the cell.", "Bader_charges_e": ["Se -0.14", "P +0.41"], "charge_correction_eV": 0.69, "nearest_atoms": ["Se -0.36 -0.29 -2.40", "P 0.36 0.29 -0.49", "Se 1.43 -1.27 0.66", "Pd 0.90 2.42 0.04", "Pd -1.93 -0.57 -0.45", "Se -1.39 -2.90 -1.05", "Se -1.27 3.14 -0.84", "Se -2.54 1.65 0.49", "Se 3.12 1.73 0.81", "Pd 3.70 -0.50 0.04", "Pd 0.84 -3.48 -0.19"], "next_states_found": [{"higher_by_eV": {"HSE06": 0.1}, "net_spin_μB": 0, "structure": "One Se lies 1.46 Å outwards and 0.90 Å sideways from a site of Se, with 1 P at 2.11 Å and 1 Pd at 2.51 Å. From it, that site's other neighbours are 1 Se at 3.68 Å and 1 Pd at 3.91 Å. One P lies 0.33 Å inwards and 0.18 Å sideways from a site of Se, with 2 Se at 2.11 and 2.23 Å and 2 Pd at 2.24 and 2.46 Å. The sheet bends by 0.2 Å across the cell."}, {"higher_by_eV": {"HSE06": 0.7}, "net_spin_μB": 2, "structure": "One Se lies 1.13 Å outwards and 1.37 Å sideways from a site of Se, with 1 P at 2.21 Å and 2 Pd at 2.80 and 2.92 Å. From it, that site's other neighbours are 1 Se at 3.31 Å and 1 Pd at 4.06 Å. One P lies 0.61 Å inwards from a site of Se, with 2 Se at 2.21 and 2.27 Å and 2 Pd at 2.28 and 2.32 Å. The sheet bends by 0.3 Å across the cell."}]}, {"charge": 0, "method": "HSE06", "net_spin_μB": 1, "structure": "One Se lies 1.70 Å outwards and 0.56 Å sideways from a site of Se, with 1 P at 2.15 Å and 1 Pd at 3.04 Å. From it, that site's other neighbours are 1 Se at 3.72 Å and 1 Pd at 3.78 Å. One P lies 0.36 Å inwards and 0.08 Å sideways from a site of Se, with 2 Se at 2.15 and 2.27 Å and 2 Pd at 2.28 and 2.31 Å.", "largest_moments_μB": ["Se 0.56", "Pd 0.16", "P 0.07"], "Bader_charges_e": ["Se -0.24", "P +0.35"], "nearest_atoms": ["Se -0.16 -0.26 -2.41", "P 0.16 0.26 -0.34", "Se 1.45 -1.22 0.80", "Pd 0.82 2.40 0.10", "Pd -2.00 -0.50 0.00", "Se -1.39 -2.75 -0.74", "Se -1.39 3.10 -0.67", "Se -2.66 1.72 0.78", "Se 3.06 1.72 0.79", "Pd 3.65 -0.51 0.03", "Pd 0.81 -3.44 0.04"], "next_states_found": [{"higher_by_eV": {"HSE06": 0.01}, "net_spin_μB": 1, "structure": "One Se lies 1.64 Å outwards and 0.69 Å sideways from a site of Se, with 1 P at 2.15 Å and 1 Pd at 2.98 Å. From it, that site's other neighbours are 1 Se at 3.70 Å and 1 Pd at 3.85 Å. One P lies 0.36 Å inwards and 0.07 Å sideways from a site of Se, with 2 Se at 2.15 and 2.28 Å and 2 Pd at 2.28 and 2.31 Å."}, {"higher_by_eV": {"HSE06": 1.33}, "net_spin_μB": 1, "structure": "One Se lies 0.58 Å outwards and 0.80 Å sideways from a site of Se, with 1 P at 2.28 Å, 1 Se at 2.38 Å and 1 Pd at 2.45 Å. From it, that site's other neighbours are 1 Pd at 3.62 Å. One P lies 1.27 Å beyond the sheet's outer plane of atoms, in a hollow, with 1 Pd at 2.23 Å and 2 Se at 2.24 and 2.28 Å. Of the host's atoms, these have drawn apart: Se–Se from 2.37 to 3.34 Å. The sheet bends by 0.5 Å across the cell."}]}], "lowest_neutral_shapes_of_the_search": [{"method": "r²SCAN+rVV10, roughly, in the small cell", "above_the_lowest_eV": 0.0, "net_spin_μB": 1, "structure": "One Se lies 1.56 Å outwards and 0.74 Å sideways from a site of Se, with 1 P at 2.14 Å and 1 Pd at 2.92 Å. From it, that site's other neighbours are 1 Se at 3.70 Å and 1 Pd at 3.87 Å. One P lies 0.42 Å inwards and 0.07 Å sideways from a site of Se, with 2 Se at 2.14 and 2.29 Å and 2 Pd at 2.27 and 2.31 Å."}, {"method": "r²SCAN+rVV10, roughly, in the small cell", "above_the_lowest_eV": 0.03, "net_spin_μB": 1, "structure": "One Se lies 1.66 Å outwards and 0.56 Å sideways from a site of Se, with 1 P at 2.15 Å and 1 Pd at 3.02 Å. From it, that site's other neighbours are 1 Se at 3.73 Å and 1 Pd at 3.77 Å. One P lies 0.39 Å inwards and 0.07 Å sideways from a site of Se, with 2 Se at 2.15 and 2.28 Å and 2 Pd at 2.27 and 2.31 Å."}, {"method": "r²SCAN+rVV10, roughly, in the small cell", "above_the_lowest_eV": 0.07, "net_spin_μB": 1, "structure": "One Se lies 1.31 Å beyond the sheet's outer plane of atoms, with 1 P at 2.23 Å and 1 Pd at 2.79 Å. One P lies 0.48 Å inwards and 0.07 Å sideways from a site of Se, with 2 Se at 2.23 and 2.31 Å and 2 Pd at 2.29 Å. The sheet bends by 0.2 Å across the cell."}, {"method": "r²SCAN+rVV10, roughly, in the small cell", "above_the_lowest_eV": 1.29, "net_spin_μB": 1, "structure": "One P lies 1.28 Å beyond the sheet's outer plane of atoms, in a hollow, with 1 Pd at 2.24 Å and 2 Se at 2.26 and 2.29 Å. Of the host's atoms, these have drawn apart: Pd–Se from 2.44 to 3.61 Å and Se–Se from 2.39 to 3.29 Å. The sheet bends by 0.4 Å across the cell."}], "run_times": ["r²SCAN+rVV10 single point in our DFT code (48 atoms): 26 s on 4 vCPUs (AMD EPYC).", "r²SCAN+rVV10 rough relaxations of the search, up to eight in turn, in our DFT code, 27 runs (49 atoms): 106 to 4,548 s each on 4 vCPUs (AMD EPYC 9755).", "relaxations with a learned potential, and not DFT (49 atoms): 6 s on one shared H100.", "r²SCAN+rVV10 single point in our DFT code, 5 runs (72 to 73 atoms): 30 to 151 s each on 16 vCPUs (AMD EPYC, AMD EPYC 9755).", "r²SCAN+rVV10 relaxation in our DFT code, 13 runs (73 atoms): 150 to 850 s each on 16 vCPUs (AMD EPYC 9755, Intel Xeon 6975P-C).", "HSE06 single point in our DFT code (72 atoms): 16 s on one H200.", "HSE06 relaxation in our DFT code, 10 runs (73 atoms): 13 to 25 s each on one H100.", "HSE06 search for a lower electronic state in our DFT code, 4 runs (73 atoms): 28 to 37 s each on one H100.", "r²SCAN+rVV10 search for a lower electronic state in our DFT code, 4 runs (73 atoms): 290 to 364 s each on 16 vCPUs (AMD EPYC 9755).", "screened hybrid single point in our DFT code (72 atoms): 26 s on one H200.", "screened hybrid single point with a search for a lower electronic state in our DFT code, 3 runs (73 atoms): 42 to 75 s each on one H100.", "rev-vdW-DF2 single point in our DFT code (72 atoms): 23 s on 16 vCPUs (AMD EPYC).", "rev-vdW-DF2 relaxation with a search for a lower electronic state in our DFT code, 3 runs (73 atoms): 95 to 321 s each on 16 vCPUs (AMD EPYC 9755).", "r²SCAN+rVV10 spin–orbit single point in our DFT code (72 atoms): 11 s on one H200.", "r²SCAN+rVV10 spin–orbit single point with a search for a lower electronic state in our DFT code, 3 runs (73 atoms): 18 to 28 s each on one H100."]}